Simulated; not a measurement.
{"formula": "Cu2ScInO4", "space_group": "P-3m1", "property": "point defect", "of": {"defect": "Sn on In's site"}, "method": {"name": "HSE06 supercell at one k-point, with the atoms held where r²SCAN left them after a search in PBEsol, and corrected for its size", "program": "VASP 6.6.1, with our DFT code for the band gap and the permittivities, and pydefect 0.10.1 for the correction"}, "notes": ["Charges from +1 to −1 were calculated, in a supercell of 72 atoms whose images lie 9.8 Å apart. There, at one mean-value k-point, away from Γ, VASP relaxed ten defect structures with PBEsol, and then, with r²SCAN, the best at each charge that the defect held. A relaxation stops, often at its first step in the second functional, once it is predicted to gain under 4 meV more in the first or 8 meV in the second, and that gain is counted. One that runs out of steps may have up to 50 meV left. The size correction (after Kumagai and Oba) uses a static permittivity of 7.3 to 12.2 by axis.", "Only the nearest neighbours are listed, so longer bonds may be left out.", "The remaining notes are on the crystal's structure and ground state.", "r²SCAN binds monovalent Cu in oxides too weakly against divalent Cu and the metal, by about 0.1 eV for each Cu atom in our test against measurement. So it makes Cu₂O unstable against CuO and Cu, though the real one is stable.", "r²SCAN puts Cu's and Ag's filled d levels too high, so such a compound's gap is typically 0.8 to 1.5 eV too narrow, and can close."], "caution": "Some of these results are doubtful; see the notes after them.", "structure": {"cell": {"a": 3.26, "c": 11.46}, "sites": [["Cu", "2d", "1/3", "2/3", 0.2455], ["Sc", "1a", 0, 0, 0], ["In", "1b", 0, 0, 0.5], ["O", "2d", "1/3", "2/3", 0.0871], ["O", "2d", "1/3", "2/3", 0.4056]], "relaxed_in": "r²SCAN", "starting_structure": "a calculated one from the Open Quantum Materials Database"}, "values": {"host_band_gap_eV": 2.11, "stable_charges": [1, 0], "further_charges_may_be_stable": true, "transition_levels": [{"charges": "+1/0", "above_valence_band_eV": null, "below_conduction_band_eV": null}]}, "ground_state": {"method": "r²SCAN", "program": "our DFT code", "energy_above_hull_meV_per_atom": 19, "magnetic_order": "none"}, "notes_on_the_results": {"notes": ["VASP then ran HSE06 on two of the defect's structures and on the perfect cell, with the atoms held. Those are the states that were stable in r²SCAN or might become so, and the hybrid hasn't tested any other charge. The valence-band top is the perfect cell's highest level, moved by r²SCAN's step from its k-point to the true top, and the gap of 2.1 eV is HSE06's by our DFT code.", "A carrier is widely spread in the hybrid. In so small a cell its exchange with itself and the size correction then make its level too deep, so that isn't settled.", "As the Fermi level rises through the gap, the defect's charge goes from +1 to 0. (+1/0) isn't settled, and came out 1.99 eV above the valence-band top and 0.12 eV below the conduction-band bottom. No negative state was found to be stable in the gap.", "Counting from the valence-band top, the study from r²SCAN's energies, in the same gap, has (+1/0) shallow, about 0.067 eV from the conduction-band bottom by a hydrogen-like model.", "At a charge of +1, it has 6 O at 2.08 Å, where In had 6 O at 2.17 Å. At a charge of 0, with one unpaired electron, it has 6 O at 2.09 Å, where In had 6 O at 2.17 Å.", "At a charge of 0 a carrier has a wide orbital, which in so small a cell gains up to 0.14 eV too much by exchange with itself, so it may be bound that much less.", "At a charge of −1 the extra electrons spread widely from each of the search's usual starting structures that settled in PBEsol, whose conduction band lies too low. So four distorted starting structures were relaxed again at a k-point where that band lies 0.82 eV higher. None gave a settled structure with those electrons localised in the gap. A DX centre isn't ruled out."], "on_the_method": {"known_error": "Twenty donors' levels were 0.13 eV from measured ones on average, but the eight deeper than 0.1 eV were 0.3 off and the worst 1.2."}}, "run_times": {"this_property": ["Our DFT code, r²SCAN single point (8 atoms, 98 k-points): 5 s on 4 vCPUs (Intel Xeon).", "Our DFT code, HSE06 single point with band energies (8 atoms, 192 k-points, bands at 4 k-points): 53 s on 16 vCPUs (Intel Xeon).", "Our DFT code, r²SCAN single point with band energies (8 atoms, 225 k-points, bands at 4 k-points): 4 s on 4 vCPUs (Intel Xeon).", "Our DFT code, r²SCAN DFPT Γ-point phonons, permittivity and Born charges with their ground state (8 atoms, 192 k-points, further k-points of its own for the field's response): 23 s on 16 vCPUs (AMD EPYC).", "pydefect, finite-size charge corrections, 11 runs: 2 to 3 s each on 4 vCPUs, summing to 24 s.", "Its runs, timed or not, include those on the perfect crystal, and the semilocal search for the defect's structures."]}}